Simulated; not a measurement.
{"subject": "Diffusion of one Zn adatom at a B step (with a triangular microfacet) of Co(0001)", "series": ["Adatoms at a B step (with a triangular microfacet) of Co(0001), in which the adatom changes", "Zn adatoms at a B step (with a triangular microfacet) of metals' close-packed faces, in which the substrate's metal changes"], "substrate": "The cell has Co₁₀₈ and one adatom, in 7.55 × 17.90 Å at 90°, and is 24.6 Å high. It was cut from the hcp crystal (a = 2.516 Å in RPBE, and r²SCAN+rVV10's c/a of 1.626), with close-packed rows along x, and its lowest 54 atoms are held. The slab is the vicinal (1 0 -1 8) face, whose straight steps have no kinks and lie only four or five rows apart. In RPBE the slab's moments of over 0.3 μB are all parallel. The clean slab was relaxed in each semilocal method, also from one random shake, which found nothing lower by over 0.02 eV. No other reconstruction was tried, whatever the real face does.", "method": {"RPBE": "Plane-wave PAW in the DFT code, with a cutoff of 420 eV (the middle of a smooth one), 4 × 2 k-points shifted off Γ, Gaussian smearing of 0.15 eV extrapolated to zero, and a dipole correction. Spin is collinear, with a free moment. Each site and saddle is converged to 0.03 eV/Å on DFT's own forces, and each saddle's DFT curvature along its path is negative or nearly zero, unless a doubt says otherwise. Forces had an SCF tolerance of 1e-6 eV an atom, which is looser than the default. Each energy had the default, and the program's search for lower electronic states. In a magnetic slab that search keeps the order of the slab's moments.", "r²SCAN+rVV10": "Converged in the same way at its own lattice constant (-2.1%), with a cutoff of 510 eV. Its points began at RPBE's, and it had no search of its own for other sites or paths.", "search": "The learned potential PET-OMat-S v1.0.0, corrected to this case's 44 RPBE points, proposed the structures. From 16 unlike places it found 7 sites and traced 6 paths between sites, and 3 exchanges with one surface atom, of which DFT followed the lowest if it came within about 0.6 eV of the hops. Every energy here is DFT's, but which sites a saddle joins, and the stability of each point in other directions, rest on that corrected potential.", "left_out": "The energies have no zero-point or thermal part, and no spin–orbit coupling. The cell is neutral, and the surface has no defects but those named."}, "known_errors": ["Against 5 measured barriers along steps, r²SCAN+rVV10's median error is 35% (0.27 eV), and against 10 measured Ehrlich–Schwoebel barriers it is 0.15 eV (120% of their mean size), with 0.68 eV the worst. PBEsol's are 39% and 136%, and RPBE's 30% and 98%. Always guessing the median measured value would err by 18% and 0.05 eV (44%), so both miss our marks. It was noticed afterwards that one measured descent probably counts from a trap at the step's brink. Counted so, r²SCAN+rVV10's median error falls to 0.10 eV (85%), which still misses. Real steps have kinks, at which descent can be easier. On flat faces, mostly of metals, r²SCAN+rVV10's barriers have a median error of 26% against 87 measurements, which misses our mark of 20%.", "Against 26 measured adsorption energies of metal atoms, nearly all on metals, r²SCAN+rVV10's median error is 26% (0.53 eV; always guessing the measured median gives 15%), and it binds too strongly in 21. That misses our mark of 10%.", "A harder search from other starts, begun on another potential, was made for 7 random cases of this sort (1 slower one had not ended, and may do worse). It changed none of 27 barriers by over 0.03 eV, and 1 more had a value in only one of the searches. Rearranged structures are only met by chance, and it met one over 0.1 eV below the usual search's lowest in none of those cases.", "In 4 random cases at steps, one more layer with a finer k-mesh and more vacuum changed barriers by a mean of 0.02 eV (4% of their mean size) and at most 0.05 eV, and adsorption energies by a mean of 0.01 eV (1% or less of their mean size) and at most 0.01 eV. It changed one case's Ehrlich–Schwoebel barriers by more, from +0.09 to -0.06 eV by a hop, and from -0.07 to -0.16 by exchange. Wider terraces weren't tried. "], "meanings": "An adsorption energy is from the clean slab and the free atom, and is negative where the atom binds. The terrace's hop runs along the step, between the first and second rows behind the edge's own. A barrier for descending counts from the lowest site at the brink, or from the terrace's if the brink has none. An Ehrlich–Schwoebel barrier is the descent's saddle less that of the terrace's hop. In an exchange the adatom takes the place of an atom of the edge, and pushes it out to the step's foot. Exchange on the terrace and along the foot isn't covered, though on some (100) faces it is the terrace's easier move.", "energies_eV": {"barrier for hopping on the terrace": {"RPBE": 0.058, "r²SCAN+rVV10": 0.08}, "barrier for hopping along the step's foot": {"RPBE": 0.233, "r²SCAN+rVV10": 0.226}, "barrier for descending by a hop": {"RPBE": 0.258, "r²SCAN+rVV10": 0.372}, "Ehrlich–Schwoebel barrier, by a hop": {"RPBE": 0.237, "r²SCAN+rVV10": 0.374}, "barrier for descending by exchange": {"RPBE": 0.486, "r²SCAN+rVV10": 0.192}, "Ehrlich–Schwoebel barrier, by exchange": {"RPBE": 0.464, "r²SCAN+rVV10": 0.194}, "energy at the step's foot, from the terrace": {"RPBE": -0.262, "r²SCAN+rVV10": -0.391}, "adsorption energy at the step's foot": {"RPBE": -1.249, "r²SCAN+rVV10": -2.157}}, "rates_per_second": {"about": "At 25, 100, 250 and 400 °C, for crossing one copy of that saddle from the site that its barrier counts from, by transition-state theory with no tunnelling or recrossing. Every method takes RPBE's prefactors, which treat the adatom alone, on a held slab, as a quantum harmonic oscillator. The prefactors haven't been checked against measurements, and an error of 0.1 eV in a barrier changes a rate 49-fold at 25 °C and 5.6-fold at 400 °C.", "hopping on the terrace": {"prefactor": "1.3e12, 1.3e12, 1.3e12, 1.3e12 (from vibrations of 1.6, 1.8 and 4.4 THz at the site, and 2.2 and 4.4 THz across the saddle)", "RPBE": "1.3e11, 2.1e11, 3.5e11, 4.7e11", "r²SCAN+rVV10": "5.7e10, 1.1e11, 2.2e11, 3.2e11"}, "hopping along the step's foot": {"prefactor": "1.9e12, 1.9e12, 1.9e12, 1.9e12 (from vibrations of 2.1, 3.5 and 4.1 THz at the site, and 3.9 and 4.3 THz across the saddle)", "RPBE": "2.1e8, 1.3e9, 1.1e10, 3.3e10", "r²SCAN+rVV10": "2.8e8, 1.6e9, 1.2e10, 3.8e10"}, "descending by a hop": {"prefactor": "1.7e12, 1.6e12, 1.6e12, 1.6e12 (from vibrations of 1.3, 1.8 and 4.2 THz at the site, and 1.7 and 3.6 THz across the saddle)", "RPBE": "7.2e7, 5.4e8, 5.4e9, 1.9e10", "r²SCAN+rVV10": "8.5e5, 1.6e7, 4.3e8, 2.7e9"}, "descending by exchange": {"prefactor": "1.3e12, 1.3e12, 1.3e12, 1.3e12 (assumed to be that for hopping on the terrace, so these rates may be tenfold off or more)", "RPBE": "7.8e3, 3.5e5, 2.7e7, 2.9e8", "r²SCAN+rVV10": "7.3e8, 3.3e9, 1.8e10, 4.7e10"}}, "sites_and_saddles_in_RPBE": {"terrace site": {"nearest_neighbours_A": "2 Co at 2.50, 1 Co at 2.54", "distance_beyond_the_edge's_row_A": -2.8, "height_over_the_edge's_row_A": 2.12, "most_displaced_atom_of_the_slab": "Co, by 0.03 Å", "adatom's_Bader_charge_e": 0.15, "adatom's_Hirshfeld_moment_muB_along_the_top_layer's": 0.03, "change_in_the_work_function_eV": -0.24, "atoms_around_the_adatom_A": "Zn 0.00 0.00 0.00; Co -1.27 1.13 -1.84; Co 1.28 1.13 -1.84; Co 0.00 -1.00 -2.33; Co 0.00 3.20 -1.43; Co -2.51 -0.99 -2.33; Co 2.51 -0.99 -2.33"}, "saddle on the terrace": {"energy_over_the_terrace_site_eV": 0.058, "nearest_neighbours_A": "1 Co at 2.43, 1 Co at 2.46, 1 Co at 2.89", "distance_beyond_the_edge's_row_A": -3.23, "height_over_the_edge's_row_A": 2.13, "most_displaced_atom_of_the_slab": "Co, by 0.06 Å", "adatom's_Bader_charge_e": 0.15, "adatom's_Hirshfeld_moment_muB_along_the_top_layer's": 0.04, "change_in_the_work_function_eV": -0.24, "adatom's_rough_share_of_the_motion_along_the_path": 0.99, "atoms_around_the_adatom_A": "Zn 0.00 0.00 0.00; Co -0.56 1.57 -1.77; Co 0.74 -0.59 -2.27; Co -1.77 -0.57 -2.21; Co 1.95 1.51 -1.72; Co -3.06 1.54 -1.75; Co -0.53 -2.69 -2.73; Co 0.72 3.64 -1.34; Co 3.25 -0.57 -2.25; Co -0.53 0.59 -4.01"}, "site at the brink": {"energy_over_the_terrace_site_eV": 0.036, "nearest_neighbours_A": "2 Co at 2.50, 1 Co at 2.58", "distance_beyond_the_edge's_row_A": -1.47, "height_over_the_edge's_row_A": 2.12, "most_displaced_atom_of_the_slab": "Co, by 0.02 Å", "adatom's_Bader_charge_e": 0.13, "adatom's_Hirshfeld_moment_muB_along_the_top_layer's": 0.04, "change_in_the_work_function_eV": -0.23, "atoms_around_the_adatom_A": "Zn 0.00 0.00 0.00; Co -1.27 -0.18 -2.15; Co 1.27 -0.18 -2.15; Co 0.00 1.92 -1.73; Co 0.00 -2.28 -2.62; Co -2.52 1.91 -1.72; Co 2.52 1.92 -1.72; Co 0.00 1.00 -3.91"}, "saddle of the descent by a hop": {"energy_over_the_terrace_site_eV": 0.294, "nearest_neighbours_A": "2 Co at 2.53", "distance_beyond_the_edge's_row_A": 1.39, "height_over_the_edge's_row_A": 1.72, "most_displaced_atom_of_the_slab": "Co, by 0.02 Å", "adatom's_Bader_charge_e": 0.11, "adatom's_Hirshfeld_moment_muB_along_the_top_layer's": 0.03, "change_in_the_work_function_eV": -0.17, "adatom's_rough_share_of_the_motion_along_the_path": 0.99, "atoms_around_the_adatom_A": "Zn 0.00 0.00 0.00; Co -1.26 -0.96 -1.97; Co 1.26 -0.96 -1.97; Co 0.00 0.29 -3.64; Co 0.00 -3.05 -2.41; Co -1.26 2.38 -3.21; Co 1.26 2.38 -3.21"}, "saddle of the descent by exchange": {"energy_over_the_terrace_site_eV": 0.522, "nearest_neighbours_A": "1 Co at 2.44, 2 Co at 2.51", "distance_beyond_the_edge's_row_A": -0.7, "height_over_the_edge's_row_A": 1.7, "most_displaced_atom_of_the_slab": "Co, by 0.96 Å, with its neighbours 2 Co at 2.31, 1 Zn at 2.44, 2 Co at 2.62, 1 Co at 2.64 Å", "adatom's_Bader_charge_e": 0.07, "adatom's_Hirshfeld_moment_muB_along_the_top_layer's": -0.02, "change_in_the_work_function_eV": -0.14, "adatom's_rough_share_of_the_motion_along_the_path": 0.31, "atoms_around_the_adatom_A": "Zn 0.00 0.00 0.00; Co 0.00 2.02 -1.37; Co 1.25 -1.04 -1.91; Co -1.26 -1.04 -1.91; Co 2.43 1.06 -1.47; Co -2.44 1.06 -1.47; Co 0.00 0.20 -3.63; Co 0.00 -3.14 -2.40"}, "site at the step's foot": {"energy_over_the_terrace_site_eV": -0.262, "nearest_neighbours_A": "1 Co at 2.55, 2 Co at 2.56, 2 Co at 2.60", "distance_beyond_the_edge's_row_A": 2.28, "height_over_the_edge's_row_A": 0.14, "most_displaced_atom_of_the_slab": "Co, by 0.05 Å", "adatom's_Bader_charge_e": 0.13, "adatom's_Hirshfeld_moment_muB_along_the_top_layer's": -0.06, "change_in_the_work_function_eV": -0.06, "atoms_around_the_adatom_A": "Zn 0.00 0.00 0.00; Co -0.01 -0.96 -2.36; Co 1.27 1.18 -1.88; Co -1.28 1.18 -1.88; Co 1.26 -2.18 -0.63; Co -1.27 -2.18 -0.63; Co 2.51 -0.95 -2.31; Co -2.52 -0.95 -2.31; Co -0.01 3.26 -1.41; Co -0.01 0.90 -3.98"}, "saddle along the step's foot": {"energy_over_the_terrace_site_eV": -0.029, "nearest_neighbours_A": "1 Co at 2.39, 1 Co at 2.41, 1 Co at 2.80, 1 Co at 2.81", "distance_beyond_the_edge's_row_A": 2.28, "height_over_the_edge's_row_A": 0.21, "most_displaced_atom_of_the_slab": "Co, by 0.14 Å", "adatom's_Bader_charge_e": 0.18, "adatom's_Hirshfeld_moment_muB_along_the_top_layer's": -0.07, "change_in_the_work_function_eV": -0.06, "adatom's_rough_share_of_the_motion_along_the_path": 0.96, "atoms_around_the_adatom_A": "Zn 0.00 0.00 0.00; Co 0.00 1.27 -2.03; Co 0.00 -2.31 -0.70; Co -1.25 -0.92 -2.34; Co 1.25 -0.92 -2.34; Co -2.51 1.18 -1.93; Co 2.51 1.18 -1.93; Co 2.50 -2.17 -0.69; Co -2.50 -2.17 -0.69; Co -1.26 3.31 -1.48; Co 1.26 3.31 -1.48"}}, "clean_surface": {"work_function_eV": {"RPBE": 4.44, "r²SCAN+rVV10": 4.71}, "largest_Hirshfeld_moment_of_an_atom_muB": {"RPBE": 1.9, "r²SCAN+rVV10": 2.01}}, "free_atom": {"moment_muB": {"RPBE": 0.0, "r²SCAN+rVV10": 0.0}}, "run_times": ["r²SCAN+rVV10 relaxation of a bulk metal in the DFT code (2 atoms): 14 s on 8 vCPUs (AMD EPYC).", "r²SCAN+rVV10 relaxation of a clean slab (108 atoms): 947 s on 16 vCPUs (AMD EPYC).", "RPBE relaxation of a bulk metal in the DFT code (2 atoms): 13 s on 8 vCPUs (AMD EPYC).", "RPBE relaxation of a clean slab, 2 runs (108 atoms): 73 to 461 s each on 16 vCPUs (AMD EPYC).", "search for sites and paths on the learned potential PET-OMat-S v1.0.0 (109 atoms): 272 s on 8 vCPUs (AMD EPYC).", "RPBE single points that steer the search in the DFT code, 10 runs (109 atoms): 12 to 25 s each on one H100.", "search for sites and paths on the learned potential PET-OMat-S v1.0.0, corrected to the DFT points so far, 4 runs (109 atoms): 257 to 325 s each on 8 vCPUs (AMD EPYC, Intel Xeon).", "RPBE points that settle a minimum, and its search for lower states, in the DFT code, 4 runs (109 atoms): 33 to 52 s each on one H100.", "RPBE points that settle a saddle, and its search for lower states, in the DFT code, 5 runs (109 atoms): 37 to 58 s each on one H100.", "RPBE single point of a clean slab, with the search for lower states, in the DFT code (108 atoms): 435 s on 16 vCPUs (AMD EPYC).", "RPBE states of a free atom in the DFT code (1 atoms): 7 s on 8 vCPUs (AMD EPYC).", "RPBE single points for the adatom's vibrations in the DFT code, 6 runs (109 atoms): 33 to 47 s each on one H100.", "r²SCAN+rVV10 single point of a clean slab, with the search for lower states, in the DFT code (108 atoms): 1,013 s on 16 vCPUs (AMD EPYC).", "r²SCAN+rVV10 states of a free atom in the DFT code (1 atoms): 29 s on 8 vCPUs (AMD EPYC).", "r²SCAN+rVV10 points that settle a minimum, and its search for lower states, in the DFT code, 3 runs (109 atoms): 52 to 73 s each on one H100.", "r²SCAN+rVV10 points that settle a saddle, and its search for lower states, in the DFT code, 5 runs (109 atoms): 70 to 93 s each on one H100."]}